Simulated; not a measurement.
{"formula": "InTiSe2", "space_group": "P-6m2", "property": "magnetic ground state among collinear orders", "method": {"name": "r²SCAN", "program": "dft", "known_error": "On metals with no moment on V to Ni or in an f shell in our tests, it told rightly whether a magnet has a net moment or is an antiferromagnet in 4 of 7, gave moments to 7 of 18 that have no magnetic order, and made weak magnets' moments several times too large. Its competing phases and elements may have used any of our builds. Put on one zero, their energies agreed within 0.13 meV per atom in nine of ten, but about one magnetic run in fifty ended in another state."}, "notes": ["The moments are spins alone, and a site's is that within a sphere whose radius is about 0.4 of its atom's shortest bond.", "The polarisation is averaged over about 0.1 eV.", "Without a U, r²SCAN can turn an insulating sulfide or selenide with moments into a metal, as r²SCAN did GaV₄S₈ in our tests, though most such metals had no gap in HSE06 either.", "r²SCAN can give a metal moments that are too large, or that the real one lacks, and can choose the wrong order."], "caution": "Some of these results are doubtful; see the notes after them.", "structure": {"cell": {"a": 3.573, "c": 8.175}, "sites": [["In", "1a", 0, 0, 0], ["Ti", "1d", "1/3", "2/3", 0.5], ["Se", "2i", "2/3", "1/3", 0.3053]], "relaxed_in": "r²SCAN", "starting_structure": "a calculated one from the Alexandria database"}, "values": {"magnetic_order": "ferromagnetic", "kind_of_order_is_decided_in_this_method": true, "net_moment_μB_per_formula_unit": 0.9, "magnetisation_T": 0.12, "site_moments_μB": {"Ti": 0.71, "Se": -0.04}, "spin_polarisation_at_fermi_level_percent": 44, "list_of_orders": [{"order": "parallel spins", "energy_meV_per_magnetic_atom": 0}, {"order": "spins opposed in none of the Ti–Ti pairs at 3.58 Å, none at 6.20 Å and all at 8.13 Å", "energy_meV_per_magnetic_atom": 5.0}, {"order": "spins opposed in 1/3 of the Ti–Ti pairs at 3.58 Å, 2/3 at 6.20 Å and none at 8.13 Å (0.3 to 0.7 μB on Ti)", "energy_meV_per_magnetic_atom": 36}, {"order": "spins opposed in 2/3 of the Ti–Ti pairs at 3.58 Å, 1/3 at 6.20 Å and none at 8.13 Å (0.4 μB on Ti)", "energy_meV_per_magnetic_atom": 78}]}, "ground_state": {"method": "r²SCAN", "program": "dft", "energy_above_hull_meV_per_atom": 100}, "notes_on_the_results": {"notes": ["By their coarse meshes of k-points, the list's energies can be several meV off.", "This is the lowest state found from seven collinear starts. The list's distances and energies, per Ti, are from rougher runs with fewer k-points, on the structure relaxed from parallel spins. With the two compared states relaxed and with the full k-points, the best other state lies 4.6 meV per Ti higher. The list leaves out further states, from +81 up."]}}